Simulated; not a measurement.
{"formula": "V2Ru3Ir", "space_group": "P2/m", "property": "Bader charges", "method": {"name": "r²SCAN, with Bader's analysis of the density", "program": "our DFT code", "known_error": "In our tests on over 100 crystals, our DFT code's and VASP's mean charges of an element differed by 0.01 e in the median, and by about 0.3 e at most, in perchlorates, where our DFT code's match a calculation with all the electrons."}, "notes": ["Sites are numbered by element in the order of the structure's list, and are given only where an element's atoms differ by 0.05 e or more.", "A Bader charge is not an oxidation state: in a salt it's usually smaller, and in an alloy it also counts how the atoms share the space.", "Our own script averages the atoms' charges, and gives any maximum of the density on a bond between two like atoms of a non-metal or metalloid to those atoms.", "Electrons between the atoms, as in an electride, count as an atom's unless the density has a maximum there.", "The values leave out spin–orbit coupling."], "structure": {"cell": {"a": 4.524, "b": 2.807, "c": 6.47, "beta": 99.1}, "sites": [["V", "2m", 0.2257, 0, 0.321], ["Ru", "1b", 0, 0.5, 0], ["Ru", "2n", 0.2665, 0.5, 0.6476], ["Ir", "1d", 0.5, 0, 0]], "relaxed_in": "r²SCAN", "starting_structure": "a calculated one from the Alexandria database"}, "values": {"mean_charges_e": {"V": 1.14, "Ru": -0.56, "Ir": -0.6}, "charges_of_unlike_sites_e": {"Ru1": -0.36, "Ru2": -0.66}, "mean_basin_volumes_Å3": {"V": 9.1, "Ru": 15.6, "Ir": 16.2}}, "ground_state": {"method": "r²SCAN", "program": "our DFT code", "energy_above_hull_meV_per_atom": 85, "magnetic_order": "none"}, "run_times": {"this_property": ["Our DFT code, r²SCAN single point with Bader charges (6 atoms, 1,092 k-points): 42 s on 4 vCPUs (Intel Xeon)."]}}